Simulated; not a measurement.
{"title": "Selective deposition: a molecule's loss from a full layer of BuSH [butanethiol] on bare NiSi(010), in the setting Pnma, whose b is the shortest axis, by heat", "notation": "A star marks what is bound to the surface. Where an atom or a bond is called the face's, it may be the layer's.", "scope": "Only a few sorts of loss were searched, and “the by-product” is whatever leaves the layer. The molecule's going back as it came isn't among them. What a scission leaves on the metal wasn't followed further. No other isomer of what leaves was searched.", "series": [{"series": "Selective deposition: a molecule's loss from a layer of BuSH [butanethiol] on each surface, by heat", "what_changes": "the surface"}, {"series": "Selective deposition: a molecule's loss from a layer of each inhibitor on bare NiSi(010), in the setting Pnma, whose b is the shortest axis, by heat", "what_changes": "the inhibitor"}], "method": {"slab": "The slab was cut from the bulk crystal, with 5 atomic layers. The lowest 2 are held at the bulk's places. It carries a layer of C₄H₉S and H from BuSH, held by S–Si bonds (BuSH → C₄H₉S* + H*), with 5 in the cell, or 4.4 per nm². Learned potentials proposed that packing, and it's full by our own criterion. For each sort of loss up to three molecules were tried, from the half that the potential finds better held (or the nearest pairs, for a disulfide), and the easiest is given. A weaker one may go sooner, and the last ones later. For this record DFT relaxed all but the 32 held atoms of the slab's 155 (Ni₄₀Si₄₀C₂₀H₅₀S₅), in a periodic cell of 10.18 by 11.09 Å at 90° (1.13 nm²) that is 30 Å high.", "dft": "Plane-wave PAW DFT, with a cutoff of 510 eV (around which the plane waves fade out), a 2×2 mesh of k-points shifted from Γ by 0.5 and 0.5 of a step, Gaussian smearing of 0.2 eV and a dipole correction. Each gas is one molecule in a box, at the same cutoff. Structures were converged on r²SCAN+rVV10's own forces, to 0.03 eV/Å unless a doubt says otherwise, by our optimiser, in which a learned potential only chooses the next point. Each energy is then a single point with a search for lower electronic states, magnetic ones included. The values in optB88-vdW, rev-vdW-DF2 and RPBE are such single points on r²SCAN+rVV10's structures, and not those methods' own minima or saddles. RPBE has no dispersion term, so can put a state that dispersion binds, as it does a large adsorbed molecule, far too high.", "search_for_reactions": "The sorts of reaction were chosen by rule, from the molecule's groups and the face's sites. Each was searched with the potential PET-MAD (PET-MAD-S 1.6, learned from r²SCAN without spin), with D3(BJ) added, from many conformers at a few sites of each kind, by climbing from half-made bonds and by driving them. DFT followed the likeliest paths of the likeliest sorts, going by their tops and by how firmly their products are held. A product is its own path's unless its outcome says otherwise, and a lower one may lie at another site. A saddle has a negative curvature in DFT, and was followed down on both sides. No barrier was searched for between the layer and a path's own start. A lower path, or another reaction altogether, may exist.", "warnings": "The optimiser's points go through the program's interface for dynamics, which can warn of a trajectory's energy whenever the search jumps to an unrelated structure. A real change of electronic state at a given structure shows against its single point, and is then listed as a doubt.", "states": "All of these are r²SCAN+rVV10's, unless a key names another method. An atom's number is its place in the cell, and a bonded neighbour is any atom within about 1.3 times the sum of the covalent radii, which at a saddle can be a mere contact. Energies count from the surface before the step, with any arriving gas far away. An imaginary wavenumber is from DFT's curvature along a direction that the optimiser's model gave, so its size is a lower limit. Atoms' moments are Hirshfeld's. Where a molecule has no bound empty level, its LUMO is a state of its box. The dipole is the whole cell's, and is positive where its positive end is on top. Positions are those of the molecule and the atoms that hold it, with the vacuum along +z."}, "known_errors": ["This method's transition states missed our check against measurements: r²SCAN+rVV10 put 18 of 19, mostly of small molecules on silicon and metals, lower against the gas than experiments do, and was off by 0.38 eV on average (76% of their mean size, or 3.7 decades in a rate at 250 °C), and rev-vdW-DF2 by 0.30 eV (59%). A second check judged r²SCAN+rVV10's mean errors by pass marks that we fixed beforehand. Its measurements are mostly of small molecules, and its desorptions mostly of weakly bound ones, near 200 K. The 55 free-energy barriers to desorption from metals were 22% off, mostly too high, which passes, but is no better than guessing one value for all (rev-vdW-DF2 was 30% off, mostly too low, and misses). Without Au and Ag r²SCAN+rVV10's error is 32%, which would miss. The 31 on bare oxides and graphite were 18% off, which passes (rev-vdW-DF2 was 29% off, and misses). The 20 prefactors of desorption were 1.5 decades off, mostly too high, which only just passes, but is no better than guessing one value for all. The 16 free-energy barriers to a first reaction on metals were 26% off, mostly too low, which misses (rev-vdW-DF2 was 26% off, mostly too low, and misses). The 14 free-energy barriers to a layer's decomposition on metals were 51% off, mostly too high, which misses, and is no better than guessing one value for all (rev-vdW-DF2 was 50% off, and misses). The worst was four times too high, in a perfect layer that left its fragments no free site, and 3 more layers gave no value. The 10 chances that a precursor reacts at a collision were 4.2 decades off, too high in 8, which misses, and is no better than guessing one value for all (rev-vdW-DF2 was 4.0 decades off, too high in 8, and misses). About half of those references are our estimates from the dose that saturates a face, whereas the calculation is for its best site. The 12 chances that H₂ or CH₄ reacts at a collision with a metal were 1.6 decades off, too high in 12, which passes (rev-vdW-DF2 was 1.0 decades off, too high in 10, and passes). The 43 full layers' densities were 27% off, which misses. On metals the outcome was right for 42 of 43 molecules that react on heating, and 18 of 27 that leave whole, which misses. Another 5 of its slowest cases hadn't ended. No rate was checked for a precursor of Mo, Ru or Hf, on a native oxide, or for any precursor on a layer.", "Outside the rates, energies are electronic ones, extrapolated to no smearing, with no zero-point, thermal or entropy terms and no spin–orbit coupling. They hold for this slab and coverage, and the slab's size wasn't varied for this case.", "The layer is one small, perfect patch, and its neighbours' rearranging adds noise to every energy. A molecule beside a gap, a step or an earlier loss may go much sooner. One that has made further bonds to the face or to its neighbours, which this layer leaves out, may go much later.", "These are calculated steps on ideal slabs, and no forecast of whether or where a film grows, even where the methods agree. A rule that we built on such steps called 22 of 50 published cases of selective deposition rightly (44%), where always saying “no selectivity” gets 25.", "The NiSi(010) slab isn't in its lowest form. The values here count from the slab as it was prepared, unless they say otherwise. We didn't test whether a state has taken a lower form."], "doubts": ["Some of these results are doubtful; see the notes after them."], "reactions": [{"sort": "loss of an alkene", "equation": "C₄H₉S* → C₄H₈ + SH*", "reacting_bonds": {"where_the_path's_search_began": "with a hydrogen going to an S atom bonded to one C, one Ni and two Si, for the second molecule that was tried", "bonds_to_form": ["H91–S85"], "bonds_to_break": ["S85–C84", "C83–H91"]}, "outcome": "Two saddles were found on the path.", "values": [{"quantity": "energy of the highest saddle, from the surface before it", "eV": {"r²SCAN+rVV10": 1.47, "optB88-vdW": 1.37, "rev-vdW-DF2": 1.41, "RPBE": 1.87}, "agreement": "The slab's 3 methods with dispersion agree on the sign, and span 0.10 eV, or 7% of r²SCAN+rVV10's value. RPBE, without dispersion, has the same sign as r²SCAN+rVV10."}, {"quantity": "reaction energy with all the products on the surface, from the surface before it", "eV": {"r²SCAN+rVV10": 0.98, "optB88-vdW": 0.88, "rev-vdW-DF2": 0.97, "RPBE": 1.43}, "agreement": "The slab's 3 methods with dispersion agree on the sign, and span 0.10 eV, or 10% of r²SCAN+rVV10's value. RPBE, without dispersion, has the same sign as r²SCAN+rVV10."}, {"quantity": "reaction energy with the by-product in the gas, from the surface before it", "eV": {"r²SCAN+rVV10": 1.58, "optB88-vdW": 1.57, "rev-vdW-DF2": 1.45, "RPBE": 0.5}, "agreement": "The slab's 3 methods with dispersion agree on the sign, and span 0.13 eV, or 8% of r²SCAN+rVV10's value. RPBE, without dispersion, has the same sign as r²SCAN+rVV10."}, {"quantity": "desorption energy of the by-product, which includes the surface's relaxation afterwards, with no barrier searched for", "eV": {"r²SCAN+rVV10": 0.6, "optB88-vdW": 0.69, "rev-vdW-DF2": 0.48, "RPBE": -0.93}, "agreement": "The slab's 3 methods with dispersion agree on the sign, and span 0.21 eV, or 35% of r²SCAN+rVV10's value. RPBE, without dispersion, has the opposite sign to r²SCAN+rVV10."}], "notes": ["Where two minima follow each other on the path, the saddle between them wasn't located. They can differ in conformation or in bonding."], "states": [{"state": "the path's start", "is": "a minimum", "energy_eV": 0.14, "lengths_Å": {"H91–S85": 3.11, "S85–C84": 1.86, "C83–H91": 1.1}}, {"state": "saddle 1", "is": "a saddle", "energy_eV": 0.69, "lengths_Å": {"H91–S85": 3.55, "S85–C84": 2.5, "C83–H91": 1.1}, "angles_deg": {"C84–S85–H91": 36, "C83–H91–S85": 69}, "imaginary_wavenumber_per_cm": 216, "bonded_neighbours_Å": {"C83": "H91 1.10, H92 1.11, C84 1.48, C82 1.53", "C84": "H94 1.08, H93 1.08, C83 1.48", "S85": "Si79 2.21, Si75 2.31, Ni68 2.37", "H91": "C83 1.10"}, "bader_charges_e": {"C83": 0.06, "C84": -0.07, "S85": -1.05, "H91": -0.01}, "moments_muB": {"cell": 0.71, "C83": 0.04, "C84": 0.44, "S85": 0.01, "H91": 0.01}, "work_function_eV": 3.44, "dipole_e_Å": 0.94}, {"state": "intermediate 1", "is": "a minimum", "energy_eV": 0.42, "lengths_Å": {"H91–S85": 5.12, "S85–C84": 3.87, "C83–H91": 1.1}}, {"state": "intermediate 2", "is": "a minimum", "energy_eV": 0.36, "lengths_Å": {"H91–S85": 2.91, "S85–C84": 4.16, "C83–H91": 1.1}}, {"state": "saddle 2", "is": "a saddle", "energy_eV": 1.47, "lengths_Å": {"H91–S85": 1.63, "S85–C84": 3.74, "C83–H91": 1.44}, "angles_deg": {"C84–S85–H91": 14, "C83–H91–S85": 156}, "imaginary_wavenumber_per_cm": 1757, "bonded_neighbours_Å": {"C83": "H92 1.09, C84 1.37, C82 1.51", "C84": "H94 1.08, H93 1.08, C83 1.37", "S85": "H91 1.63, Si79 2.25, Si75 2.32, Ni68 2.31", "H91": "S85 1.63"}, "bader_charges_e": {"C83": -0.08, "C84": -0.06, "S85": -0.99, "H91": 0.17}, "work_function_eV": 3.31, "dipole_e_Å": 1.02}, {"state": "the path's end", "is": "a minimum", "energy_eV": 0.98, "lengths_Å": {"H91–S85": 1.38, "S85–C84": 3.85, "C83–H91": 3.07}, "bonded_neighbours_Å": {"C83": "H92 1.09, C84 1.33, C82 1.49", "C84": "H94 1.08, H93 1.09, C83 1.33", "S85": "H91 1.38, Si79 2.28, Si75 2.33, Ni68 2.39", "H91": "S85 1.38"}, "bader_charges_e": {"C83": -0.04, "C84": -0.07, "S85": -0.77, "H91": 0.03}, "work_function_eV": 3.45, "dipole_e_Å": 0.93}, {"state": "the surface after the step", "is": "a minimum", "lengths_Å": {"H91–S85": 1.38}, "bonded_neighbours_Å": {"S85": "H91 1.38, Si79 2.26, Si75 2.36, Ni68 2.42", "H91": "S85 1.38"}, "bader_charges_e": {"S85": -0.75, "H91": 0.01}, "work_function_eV": 3.39, "dipole_e_Å": 0.97}, {"state": "the leaving gas", "is": "a molecule of C₄H₈", "bonded_neighbours_Å": {"C83": "H92 1.09, C84 1.33, C82 1.50", "C84": "H93 1.08, H94 1.08, C83 1.33"}, "bader_charges_e": {"C83": -0.03, "C84": -0.05}, "homo_lumo_gap_eV": {"r²SCAN+rVV10": 6.05}}], "positions_Å": {"saddle 2": "Ni68 7.49 -1.00 12.50; Si75 6.72 2.35 12.50; Si79 9.20 0.42 12.47; C81 8.06 -2.82 17.09; C82 7.94 -1.68 16.08; C83 7.87 -0.33 16.75; C84 8.95 0.21 17.40; S85 7.57 0.77 13.97; H86 8.94 -2.70 17.71; H87 7.19 -2.86 17.75; H88 8.14 -3.78 16.57; H89 7.05 -1.82 15.45; H90 8.79 -1.71 15.39; H91 7.80 0.48 15.56; H92 6.88 -0.03 17.10; H93 9.95 -0.14 17.20; H94 8.85 1.08 18.04", "the surface after the step": "Ni68 7.50 -1.04 12.48; Si75 6.73 2.39 12.50; Si79 9.20 0.40 12.45; S85 7.63 0.82 14.02; H91 8.09 1.19 15.26"}}, {"sort": "S–C scission", "equation": "C₄H₉S* → C₄H₉* + S*", "reacting_bonds": {"where_the_path's_search_began": "with the C brought to a Ni atom bonded to three Ni, one S and four Si, for the second molecule that was tried", "bonds_to_break": ["S85–C84"], "pairs_that_the_search_drew_together": ["C84–Ni68"]}, "outcome": "One saddle was found on the path. DFT relaxed another start to a lower form of the product than the path's end, and that gives the reaction energy. This path wasn't joined to it.", "doubts": ["Some of these results are doubtful; see the notes after them."], "values": [{"quantity": "energy of the highest saddle, from the surface before it", "eV": {"r²SCAN+rVV10": 0.52, "optB88-vdW": 0.45, "rev-vdW-DF2": 0.52, "RPBE": 0.58}, "agreement": "The slab's 3 methods with dispersion agree on the sign, and span 0.07 eV, or 13% of r²SCAN+rVV10's value. RPBE, without dispersion, has the same sign as r²SCAN+rVV10."}, {"quantity": "reaction energy with all the products on the surface, from the surface before it", "eV": {"r²SCAN+rVV10": 0.13, "optB88-vdW": 0.03, "rev-vdW-DF2": 0.08, "RPBE": 0.26}, "agreement": "The slab's 3 methods with dispersion agree on the sign, and span 0.10 eV, or 77% of r²SCAN+rVV10's value. RPBE, without dispersion, has the same sign as r²SCAN+rVV10."}], "notes": ["Where two minima follow each other on the path, the saddle between them wasn't located. They can differ in conformation or in bonding."], "states": [{"state": "the saddle", "is": "a saddle", "energy_eV": 0.52, "lengths_Å": {"S85–C84": 2.45, "C84–Ni68": 3.85}, "imaginary_wavenumber_per_cm": 220, "bonded_neighbours_Å": {"Ni68": "Si79 2.22, Si60 2.22, Si64 2.22, Si76 2.28, S85 2.32", "C84": "H94 1.08, H93 1.09, C83 1.48", "S85": "Si79 2.22, Si75 2.31, Ni68 2.32"}, "bader_charges_e": {"Ni68": -0.45, "C84": -0.06, "S85": -1.03}, "moments_muB": {"cell": 0.73, "Ni68": 0.0, "C84": 0.42, "S85": 0.02}, "work_function_eV": 3.4, "dipole_e_Å": 0.96}, {"state": "the products together on the surface", "bonded_neighbours_Å": {"Ni68": "C84 2.11, Si76 2.28, Si79 2.29, Si64 2.37, Si60 2.45, S85 2.37", "C84": "H93 1.09, H94 1.10, C83 1.51, Ni68 2.11", "S85": "Si75 2.19, Si79 2.21, Ni68 2.37"}, "bader_charges_e": {"Ni68": -0.12, "C84": -0.18, "S85": -1.21}, "work_function_eV": 3.57, "dipole_e_Å": 0.86}], "notes_on_the_results": {"doubts": ["Another proposed path, which might be lower, came to nothing in DFT. The path has a hump, at which no saddle was found."]}}], "rates": {"about": "Rates are by transition-state theory, from each named method's energies on r²SCAN+rVV10's structures, with a value for each temperature. The spread is the range of the methods' logarithms. rev-vdW-DF2 and optB88-vdW are close kin, so their agreement shows little. Gases are ideal, with their translation, rigid rotation, symmetry number and spin. Calculated vibrations are r²SCAN+rVV10's harmonic ones, of the whole molecule and of the surface's light atoms that it engages. A small imaginary one counts as real, and any under 50 cm⁻¹ is raised to that. Estimated vibrations come from a rule of ours, which turns a gas's rigid motions into soft vibrations and is fitted to calculated ones, so their prefactors are only typical ones. On 919 calculated states, most of them outside that fit, it misses the free energy's thermal part by 12% on average (about 13-fold in a rate at 280 °C), and by far more with bulky ligands, so it's shifted to match a like calculated state where there is one. Every site is taken to cover 0.2 nm², to match the calculated one, to ignore its neighbours and to trap each molecule that strikes it while it's empty. Desorption follows from that by detailed balance. “At once” marks a constant over kT/h, about 10¹³ s⁻¹, where this theory fails and no spread is given. A reaction's rate is how fast an unreacted site is converted for good, if that were its only reaction. A product can fall back until its by-product leaves, or until a further step uses it up, which is assumed to take a second. Only the time that a site spends unreacted is counted, so a rate can exceed that step's. A layer's group that leaves as a molecule counts as lost only once it's in the gas. Tunnelling, other conformers and a weakly bound molecule's free gliding are left out, so the spread isn't the whole error. These are single steps on an ideal face, and not rates of growth.", "celsius": [150, 250, 350, 450], "reactions": [{"equation": "C₄H₉S* → C₄H₈ + SH*", "vibrations": "estimated", "over_its_transition_state": {"log10_prefactor_per_second_at_250_C": 13.5, "arrhenius_activation_energy_eV_at_250_C": {"r²SCAN+rVV10": 1.38, "rev-vdW-DF2": 1.32, "optB88-vdW": 1.28}, "log10_rate_constant_per_second": {"r²SCAN+rVV10": [-2.9, 0.2, 2.4, 3.9], "rev-vdW-DF2": [-2.2, 0.8, 2.8, 4.3], "optB88-vdW": [-1.7, 1.2, 3.2, 4.6], "spread": [1.2, 1.0, 0.8, 0.7]}}, "log10_reverse_rate_constant_per_second": {"r²SCAN+rVV10": [7.7, 8.8, 9.6, 10.1], "rev-vdW-DF2": [8.3, 9.3, 10.0, 10.5], "optB88-vdW": [7.7, 8.8, 9.6, 10.1], "spread": [0.6, 0.5, 0.4, 0.4]}, "desorption_of_its_by_product": {"log10_prefactor_per_second_at_250_C": 17.1, "arrhenius_activation_energy_eV_at_250_C": {"r²SCAN+rVV10": 0.56, "rev-vdW-DF2": 0.44, "optB88-vdW": 0.66}, "log10_rate_constant_per_second": {"r²SCAN+rVV10": [10.4, 11.7, 12.6, 13.2], "rev-vdW-DF2": [11.8, 12.8, "at once", "at once"], "optB88-vdW": [9.3, 10.8, 11.8, 12.5], "spread": [2.5, 2.0, null, null]}}, "log10_rate_per_site_per_second_if_it_were_the_only_reaction": {"r²SCAN+rVV10": [-2.9, 0.2, 2.4, 3.9], "rev-vdW-DF2": [-2.2, 0.8, 2.8, 4.3], "optB88-vdW": [-1.7, 1.2, 3.2, 4.6], "spread": [1.2, 1.0, 0.8, 0.7]}}, {"equation": "C₄H₉S* → C₄H₉* + S*", "note": "By r²SCAN+rVV10 at 150 °C its product mostly falls back, so its rate rests on the assumed further step, and would be higher if that is quicker, as when its parts move apart on the metal or one of them desorbs.", "vibrations": "calculated and estimated", "over_its_transition_state": {"log10_prefactor_per_second_at_250_C": 13.5, "arrhenius_activation_energy_eV_at_250_C": {"r²SCAN+rVV10": 0.48, "rev-vdW-DF2": 0.48, "optB88-vdW": 0.42}, "log10_rate_constant_per_second": {"r²SCAN+rVV10": [7.8, 8.9, 9.7, 10.2], "rev-vdW-DF2": [7.8, 8.9, 9.6, 10.2], "optB88-vdW": [8.6, 9.5, 10.2, 10.6], "spread": [0.8, 0.6, 0.6, 0.4]}}, "log10_reverse_rate_constant_per_second": {"r²SCAN+rVV10": [8.4, 9.3, 10.0, 10.5], "rev-vdW-DF2": [7.7, 8.8, 9.6, 10.1], "optB88-vdW": [7.9, 9.0, 9.7, 10.3], "spread": [0.7, 0.5, 0.4, 0.4]}, "log10_rate_of_first_reaching_its_product_per_site_per_second": {"r²SCAN+rVV10": [7.8, 8.9, 9.7, 10.2], "rev-vdW-DF2": [7.8, 8.9, 9.6, 10.2], "optB88-vdW": [8.6, 9.5, 10.2, 10.6], "spread": [0.8, 0.6, 0.6, 0.4]}, "log10_rate_per_site_per_second_if_it_were_the_only_reaction": {"r²SCAN+rVV10": [-0.5, -0.4, -0.3, -0.3], "rev-vdW-DF2": [0.0, 0.0, 0.0, 0.0], "optB88-vdW": [0.6, 0.5, 0.5, 0.4], "spread": [1.1, 0.9, 0.8, 0.7]}}]}, "notes_on_the_results": {"doubts": ["This five-layer slab takes a (1×2) distortion of up to 0.5 Å, which is calculated and not a measured one, and an adsorbate can change it.", "The layer is crowded, in that its weakest molecule gains 1.0 eV less than a lone one in r²SCAN+rVV10. Any one molecule's loss can relieve that, so a fast loss may only thin the layer.", "In C₄H₉S* → C₄H₉* + S* nothing was followed to the gas. Its products were reached by no joined path, and may still lie far above their lowest places. So the molecule may decompose nearly as fast as it crosses that top."]}, "run_times": ["r²SCAN+rVV10 relaxation, with the learned potential PET-MAD choosing the steps, 2 runs (143 to 155 atoms): 102 to 230 s each on 16 vCPUs (AMD EPYC, Intel Xeon).", "r²SCAN+rVV10 single point, with a search for lower electronic states, 20 runs (143 to 155 atoms): 359 to 2,405 s each on 16 vCPUs (AMD EPYC, Intel Xeon).", "search for the step's paths with the learned potential PET-MAD and D3(BJ), 2 runs (155 atoms): 4,327 to 5,165 s each on 32 vCPUs (AMD EPYC).", "r²SCAN+rVV10 search for saddles and their ends in the DFT code, with the learned potential PET-MAD choosing the steps, 4 runs (155 atoms): 7,832 to 27,593 s each on 16 vCPUs (AMD EPYC, Intel Xeon).", "rev-vdW-DF2 single point, with a search for lower electronic states, 2 runs (155 atoms): 208 to 329 s each on 16 vCPUs (AMD EPYC).", "optB88-vdW single point, with a search for lower electronic states, 2 runs (155 atoms): 185 to 325 s each on 16 vCPUs (AMD EPYC).", "RPBE single point, with a search for lower electronic states, 2 runs (155 atoms): 237 to 287 s each on 16 vCPUs (AMD EPYC, Intel Xeon).", "rev-vdW-DF2 single points on 2 structures in the DFT code, with a search for lower electronic states (155 atoms): 2,507 s on 16 vCPUs (Intel Xeon).", "optB88-vdW single points on 2 structures in the DFT code, with a search for lower electronic states (155 atoms): 1,687 s on 16 vCPUs (Intel Xeon).", "RPBE single points on 2 structures in the DFT code, with a search for lower electronic states (155 atoms): 1,494 s on 16 vCPUs (Intel Xeon).", "r²SCAN+rVV10 relaxation of a molecule in the DFT code, with the learned potential PET-MAD choosing the steps (12 atoms): 78 s on 8 vCPUs (Intel Xeon).", "r²SCAN+rVV10 single point of a molecule in the DFT code, with a search for lower electronic states (12 atoms): 29 s on 8 vCPUs (AMD EPYC).", "rev-vdW-DF2 single point of a molecule in the DFT code, with a search for lower electronic states (12 atoms): 30 s on 8 vCPUs (Intel Xeon).", "optB88-vdW single point of a molecule in the DFT code, with a search for lower electronic states (12 atoms): 30 s on 8 vCPUs (Intel Xeon).", "RPBE single point of a molecule in the DFT code, with a search for lower electronic states (12 atoms): 19 s on 8 vCPUs (Intel Xeon).", "rev-vdW-DF2 single points on 4 structures in the DFT code, with a search for lower electronic states (155 atoms): 2,024 s on 16 vCPUs (Intel Xeon).", "optB88-vdW single points on 4 structures in the DFT code, with a search for lower electronic states (155 atoms): 1,046 s on 16 vCPUs (AMD EPYC).", "RPBE single points on 4 structures in the DFT code, with a search for lower electronic states (155 atoms): 979 s on 16 vCPUs (AMD EPYC).", "r²SCAN+rVV10 force constants by finite differences in the DFT code, 2 runs (155 atoms): 1,581 to 2,359 s each on 16 vCPUs (AMD EPYC, Intel Xeon)."]}